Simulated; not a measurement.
{"formula": "Ti2Cu4Zn", "space_group": "Immm", "property": "electric field gradients and quadrupole couplings", "method": {"name": "r²SCAN", "program": "dft", "known_error": "In our tests on 74 crystals, 83 quadrupole couplings of various elements lay typically 10% from the measured ones, and within 25% four times in five, though small ones can be far off."}, "notes": ["The gradients are for atoms at rest. Vzz is the tensor's principal value of largest size. A coupling is the size of eQVzz/h, for the isotope's tabulated quadrupole moment Q (Stone, IAEA, INDC(NDS)-0833, 2021). A site's number counts its element's sites in the structure's order."], "caution": "Some of these results are doubtful; see the notes after them.", "structure": {"cell": {"a": 2.555, "b": 4.163, "c": 17.323}, "sites": [["Ti", "4i", 0, 0, 0.4158], ["Cu", "4i", 0, 0, 0.1486], ["Cu", "4j", 0.5, 0, 0.274], ["Zn", "2a", 0, 0, 0]], "relaxed_in": "r²SCAN", "starting_structure": "a calculated one from the Alexandria database"}, "values": {"sites": {"Ti": {"Vzz_1e21_V_per_m2": 2.46, "asymmetry": 0.33, "isotope": "49Ti", "quadrupole_coupling_size_MHz": 14.7, "highest_NQR_line_MHz": 3.12}, "Cu1": {"Vzz_1e21_V_per_m2": 1.69, "asymmetry": 0.3, "Vzz_axis": "along a (towards a neighbouring Cu)", "isotope": "63Cu", "quadrupole_coupling_size_MHz": 9.01, "highest_NQR_line_MHz": 4.57}, "Cu2": {"Vzz_1e21_V_per_m2": -1.21, "asymmetry": 0.16, "Vzz_axis": "along b", "isotope": "63Cu", "quadrupole_coupling_size_MHz": 6.43, "highest_NQR_line_MHz": 3.23}, "Zn": {"Vzz_1e21_V_per_m2": -4.0, "asymmetry": 0.81, "isotope": "67Zn", "quadrupole_coupling_size_MHz": 11.8, "highest_NQR_line_MHz": 3.22}}}, "ground_state": {"method": "r²SCAN", "program": "dft", "energy_above_hull_meV_per_atom": 81, "magnetic_order": "none"}, "notes_on_the_results": {"notes": ["By Löwdin's projections, Cu1's d orbitals hold 9.73 electrons, and dxy + dx²−y² − (dxz + dyz)/2 − dz² is −0.02, with z along the axis of Vzz; Cu2's d orbitals hold 9.77 electrons, and dxy + dx²−y² − (dxz + dyz)/2 − dz² is −0.02, with z along the axis of Vzz. These counts move charge from anions to cations, so they compare only between sites with like neighbours, and to about 0.03 electron. A positive imbalance makes Vzz more positive, but uneven p orbitals, which aren't counted, often outweigh it.", "At Ti and Zn, a coarser mesh of k-points may change the gradient by up to a quarter, or by 0.04 × 10²¹ V/m² where it is small.", "Where the asymmetry is near 1, Vzz's sign and axis say little."]}, "run_times": {"this_property": ["r²SCAN single point with electric field gradients, 2 runs (7 atoms): 16 s (1,875 k-points) and 28 s (5,145 k-points) on 16 vCPUs (AMD EPYC).", "r²SCAN single point (7 atoms, 960 k-points): 33 s on 4 vCPUs (AMD EPYC).", "Together these used 14 vCPU-minutes."]}}